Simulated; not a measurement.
{"formula": "Ba3GeO", "space_group": "Pnma", "property": "orbital make-up of the electronic states", "method": {"name": "r²SCAN+rVV10, with Löwdin's projections of the states", "program": "our DFT code", "known_error": "In our tests on 61 crystals, our DFT code and VASP agreed within 0.05 eV on a centre and 1 point on a share nine times in ten, but another choice of orbitals often changes a share by 10 to 60% of itself, and typically moves a centre by 0.1 eV, or by 0.3 for an early metal's d and 0.7 for a metal's p."}, "notes": ["Our DFT code projects the states on free atoms' orbitals, made orthogonal by Löwdin's method, and our own script averages over energy, so counts and shares are approximate.", "A shell's centre is the mean energy of the middle 80% of its filled states, over all its element's atoms, and its marks are the means around their 10% and 90% points. Its count includes its share of the bonds, so a formally empty shell has one too.", "What a shell has below the lowest energy that is counted, as in the 2s bands of N, O and F, is left out, so its count can be short.", "Energies are from the valence-band top, and states are counted down to −12 eV, or −17 for Ba 5p and Ge 4s. A shell may have gaps between its marks, so its centre is a mean and needn't be a level. Weight in a distant band can pull a mark far out, and the centre too.", "The shares of the highest filled and the lowest empty state are means over any states that are degenerate with them. Those within 0.3 eV can differ, since a flatter band nearby can outweigh that state.", "The rest of the states lies in shells that aren't named, such as most elements' outer s, or in no orbital, as between the atoms. Most metals' empty p shells aren't projected on, so their neighbours' counts and shares take in part of that weight.", "The empty d shell of Ba is projected on for the shares, and not for the counts.", "The d shell of Ba is wide enough to take in part of the neighbours' states, so its weight in the filled states can be too high.", "These states are calculated without spin–orbit coupling, which would split Ba 5p."], "caution": "The crystal's structure or ground state is in some doubt; see the notes after the results.", "values": {"filled_shells": {"Ba 5p": {"electrons_per_atom": 5.9, "centre_eV": -13.77, "lower_mark_eV": -14.3, "upper_mark_eV": -13.4}, "Ge 4s": {"electrons_per_atom": 1.7, "centre_eV": -6.98, "lower_mark_eV": -7.1, "upper_mark_eV": -6.9}, "Ge 4p": {"electrons_per_atom": 4.2, "centre_eV": -0.82, "lower_mark_eV": -1.4, "upper_mark_eV": -0.3}, "O 2p": {"electrons_per_atom": 5.3, "centre_eV": -3.52, "lower_mark_eV": -4.1, "upper_mark_eV": -3.0}}, "shares_within_0.3_eV_of_the_valence_band_top_percent": {"Ge 4p": 67, "Ba 5d": 24, "the rest": 8}, "shares_within_0.3_eV_of_the_conduction_band_bottom_percent": {"Ba 5d": 89, "Ge 4p": 4, "Ge 4s": 1, "the rest": 6}, "shares_of_the_highest_filled_state_percent": {"Ge 4p": 73, "Ba 5d": 20, "O 2p": 1, "the rest": 6}, "shares_of_the_lowest_empty_state_percent": {"Ba 5d": 88, "Ge 4p": 6, "the rest": 6}}, "structure": {"cell": {"a": 7.582, "b": 10.701, "c": 7.513}, "sites": [["Ba", "4c", 0.0147, 0.25, 0.0733], ["Ba", "8d", 0.2171, 0.0381, 0.7162], ["Ge", "4c", 0.4706, 0.25, 0.9903], ["O", "4a", 0, 0, 0]], "relaxed_in": "r²SCAN+rVV10", "starting_structure": "a calculated one from the Materials Project"}, "ground_state": {"method": "r²SCAN+rVV10", "program": "our DFT code", "energy_above_hull_meV_per_atom": 0, "magnetic_order": "none"}, "notes_on_the_results": {"notes": ["The highest energy at which Ba 5p holds most of the states is −13.31 eV, and the next band begins 5.95 eV above that.", "The remaining notes are on the crystal's structure and ground state.", "In r²SCAN+rVV10, a gap as narrow as this crystal's is often half the real one, or less."]}, "run_times": {"this_property": ["Our DFT code, r²SCAN+rVV10 single point with density of states, 2 runs (20 atoms, 48 k-points, 384-point k-mesh for the density of states): 49 to 77 s each on 16 vCPUs (AMD EPYC).", "Of these, the runs added for the analysis of the shells used 13 vCPU-minutes.", "Of these, the runs added for the analysis of the band edges used 21 vCPU-minutes."]}}